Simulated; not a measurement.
{"formula": "CsScGeS3", "space_group": "P2_1/m", "property": "phonon spectrum", "method": {"name": "harmonic phonons by finite displacements in r²SCAN+rVV10", "program": "The DFT code for the forces and phonopy 4.13 for the interpolation, with our own scripts for the force constants and sums", "known_error": "In our tests of r²SCAN on insulators without moments, the highest optical frequency at Γ, without any longitudinal shift, was typically 1.3% from the measured one (91 crystals) and the entropy at 298 K 1.2% (62), with nine in ten within about 6 and 4%, but one soft polar mode was 30% too low."}, "notes": ["The force constants are from frozen waves at 8 distinct wavevectors, on a superlattice that is at least 7 Å across.", "The LO–TO splitting is from Born charges and ε∞ found by perturbation theory with r²SCAN.", "The optical frequencies at Γ are without the shift of the longitudinal modes.", "On a superlattice under 10 Å across the displacements may be off by 5% or more, since it has few of the long waves on which they rest.", "The sums over the modes are given whether or not the crystal survives to each temperature, and leave out anharmonicity and thermal expansion.", "An instability between the calculated wavevectors could be missed, as could a weak one to a uniform strain.", "The Debye temperature is that of a Debye spectrum with the same mean frequency, and can lie far from the usual one, which rests on the sound waves.", "The dispersion's lines are in the reciprocal axes of the conventional cell, and run from Γ up to the wave that doubles the primitive cell. A point with * is interpolated, which is least sure for the lowest branches, and can make a real mode imaginary. At ζ = 0 the longitudinal modes have their shift for that direction. On a superlattice under 10 Å across, a low mode with * can be off by half or more, as one was in our test of HfVGe.", "Wavevectors q are in the reciprocal axes of the conventional cell.", "The remaining notes are on the crystal's structure and ground state.", "The gap in r²SCAN+rVV10 is typically 20 to 30% too narrow, by our tests."], "values": {"has_imaginary_modes": false, "highest_frequency_cm-1": 381, "optical_frequencies_at_gamma_cm-1": [42, 43, 52, 57, 66, 74, 82, 93, 96, 105, 120, 126, 127, 156, 158, 189, 206, 209, 216, 216, 225, 233, 233, 254, 259, 271, 292, 297, 298, 326, 330, 348, 360], "highest_longitudinal_frequency_at_gamma_cm-1": 381, "frequencies_at_zone_boundary_cm-1": {"q = (0, 0, 1/2)": [24, 35, 38, 38, 47, 48, 57, 69, 69, 84, 94, 98, 100, 113, 116, 122, 162, 169, 187, 204, 210, 214, 219, 229, 233, 234, 257, 277, 278, 284, 298, 326, 330, 344, 356, 372], "q = (1/2, 0, 1/2)": [28, 34, 39, 43, 43, 44, 65, 70, 82, 83, 92, 98, 100, 116, 125, 127, 158, 159, 187, 206, 209, 213, 216, 225, 233, 233, 252, 259, 274, 292, 294, 299, 326, 342, 347, 376], "q = (1/2, 0, 0)": [34, 37, 41, 43, 56, 59, 60, 64, 73, 76, 97, 97, 98, 111, 111, 122, 163, 169, 185, 203, 211, 214, 216, 230, 233, 234, 256, 274, 281, 288, 298, 318, 330, 334, 351, 369], "q = (1/2, 1/2, 1/2)": [36, 36, 66, 66, 88, 88, 102, 102, 113, 113, 128, 128, 137, 137, 162, 162, 194, 194, 204, 204, 219, 219, 221, 221, 239, 239, 256, 256, 263, 263, 293, 293, 313, 313, 340, 340], "q = (1/2, 1/2, 0)": [36, 36, 66, 66, 89, 89, 100, 100, 120, 120, 126, 126, 131, 131, 166, 166, 187, 187, 210, 210, 217, 217, 227, 227, 242, 242, 257, 257, 259, 259, 290, 290, 315, 315, 340, 340], "q = (0, 1/2, 1/2)": [36, 36, 67, 67, 88, 88, 101, 101, 118, 118, 125, 125, 131, 131, 166, 166, 187, 187, 210, 210, 216, 216, 226, 226, 244, 244, 256, 256, 259, 259, 290, 290, 315, 315, 340, 340], "q = (0, 1/2, 0)": [36, 36, 68, 68, 89, 89, 101, 101, 112, 112, 127, 127, 137, 137, 162, 162, 193, 193, 204, 204, 219, 219, 220, 220, 241, 241, 256, 256, 263, 263, 294, 294, 313, 313, 340, 340]}, "dispersion_cm-1": {"(ζ, 0, 0)": {"ζ = 0": [0, 0, 0, 42, 43, 52, 58, 66, 74, 82, 93, 96, 110, 120, 126, 127, 156, 158, 189, 206, 209, 216, 224, 225, 233, 233, 259, 269, 280, 297, 298, 320, 328, 330, 348, 366], "ζ = 1/4*": [23, 27, 31, 43, 43, 52, 59, 70, 74, 75, 96, 97, 107, 115, 119, 124, 160, 164, 187, 204, 209, 215, 216, 231, 233, 234, 257, 272, 280, 293, 298, 319, 327, 335, 349, 367], "ζ = 1/2": [34, 37, 41, 43, 56, 59, 60, 64, 73, 76, 97, 97, 98, 111, 111, 122, 163, 169, 185, 203, 211, 214, 216, 230, 233, 234, 256, 274, 281, 288, 298, 318, 330, 334, 351, 369]}, "(0, ζ, 0)": {"ζ = 0": [0, 0, 0, 42, 43, 52, 57, 66, 74, 82, 96, 99, 105, 120, 126, 127, 156, 189, 189, 206, 212, 216, 216, 225, 233, 254, 259, 271, 292, 297, 298, 326, 327, 330, 348, 360], "ζ = 1/4*": [36, 40, 48, 68, 69, 71, 78, 88, 96, 101, 105, 113, 115, 127, 146, 164, 179, 194, 195, 198, 217, 219, 231, 237, 241, 254, 261, 270, 271, 276, 276, 303, 324, 325, 343, 346], "ζ = 1/2": [36, 36, 68, 68, 89, 89, 101, 101, 112, 112, 127, 127, 137, 137, 162, 162, 193, 193, 204, 204, 219, 219, 220, 220, 241, 241, 256, 256, 263, 263, 294, 294, 313, 313, 340, 340]}, "(0, 0, ζ)": {"ζ = 0": [0, 0, 0, 42, 43, 52, 58, 66, 74, 82, 93, 96, 107, 120, 126, 127, 157, 158, 189, 206, 209, 216, 225, 226, 233, 233, 259, 266, 282, 297, 298, 318, 330, 346, 348, 377], "ζ = 1/4*": [15, 22, 31, 41, 41, 53, 54, 64, 76, 81, 95, 96, 108, 115, 119, 124, 160, 164, 188, 205, 209, 215, 221, 229, 233, 233, 258, 270, 282, 290, 298, 323, 330, 345, 352, 375], "ζ = 1/2": [24, 35, 38, 38, 47, 48, 57, 69, 69, 84, 94, 98, 100, 113, 116, 122, 162, 169, 187, 204, 210, 214, 219, 229, 233, 234, 257, 277, 278, 284, 298, 326, 330, 344, 356, 372]}}, "density_of_states": {"bin_width_cm-1": 20, "percent_of_modes": [0, 5, 5, 7, 8, 9, 5, 3, 3, 6, 8, 7, 8, 7, 5, 3, 5, 4, 1]}, "mean_frequency_cm-1": 183, "mean_frequency_by_element_cm-1": {"Cs": 61, "Sc": 210, "Ge": 146, "S": 226}, "debye_temperature_of_the_mean_frequency_K": 351, "widest_gap_cm-1": 0, "zero_point_energy_meV_per_atom": 34.0, "vibrational_free_energy_meV_per_atom": {"50 K": 33, "100 K": 29, "200 K": 9, "298 K": -21, "600 K": -154, "1000 K": -391}, "vibrational_entropy_J_per_K_mol_atoms": {"50 K": 4.6, "100 K": 12.1, "200 K": 24.7, "298 K": 33.6, "600 K": 50.3, "1000 K": 62.9}, "isochoric_heat_capacity_J_per_K_mol_atoms": {"50 K": 7.3, "100 K": 14.7, "200 K": 21.1, "298 K": 23.1, "600 K": 24.4, "1000 K": 24.8}, "isochoric_specific_heat_at_298_K_J_per_g_K": 0.399, "mean_on_site_force_constant_N_per_m": {"Cs": 34, "Sc": 137, "Ge": 122, "S": 107}, "rms_displacement_along_one_axis_at_298_K_Å": {"Cs": 0.149, "Sc": 0.1, "Ge": 0.112, "S": 0.104}, "rms_displacement_along_one_axis_at_0_K_Å": {"Cs": 0.049, "Sc": 0.048, "Ge": 0.046, "S": 0.053}, "rms_displacement_by_axis_at_298_K_Å": {"Cs": {"a": 0.135, "b": 0.123, "c": 0.158}, "Sc": {"a": 0.11, "b": 0.086, "c": 0.105}, "Ge": {"a": 0.124, "b": 0.109, "c": 0.11}, "S": {"a": 0.107, "b": 0.095, "c": 0.105}}}, "structure": {"cell": {"a": 8.677, "b": 3.768, "c": 10.745, "beta": 113.79}, "sites": [["Cs", "2e", 0.2236, 0.25, 0.2671], ["Sc", "2e", 0.6257, 0.25, 0.1509], ["Ge", "2e", 0.1343, 0.25, 0.5626], ["S", "2e", 0.1431, 0.25, 0.779], ["S", "2e", 0.5929, 0.25, 0.9059], ["S", "2e", 0.6693, 0.25, 0.408]], "relaxed_in": "r²SCAN+rVV10", "starting_structure": "a calculated one from the Open Quantum Materials Database"}, "ground_state": {"method": "r²SCAN+rVV10", "program": "dft", "energy_above_hull_meV_per_atom": 30, "magnetic_order": "none"}, "notes_on_the_results": {"notes": ["The zone's boundary is listed only where a wave doubles the cell. The softest mode there has 34% of its kinetic energy on Cs, 34% on Ge and 26% on S, and moves the atoms mostly along a.", "The spectrum has no gap wider than 6 cm⁻¹."]}, "run_times": {"this_property": ["r²SCAN+rVV10 single point (12 atoms, 96 k-points): 13 s on 4 vCPUs (AMD EPYC).", "r²SCAN+rVV10 single point, 96 runs: from 6 s (12 atoms, 96 k-points) to 42 s (24 atoms, 48 k-points) on 16 vCPUs, summing to 26 min.", "r²SCAN DFPT permittivity and Born charges with their ground state (12 atoms, 72 k-points, further k-points of its own for the field's response): 36 s on 16 vCPUs (AMD EPYC).", "phonopy, phonon spectrum and thermal properties from given force constants (12 atoms): 2 s on 4 vCPUs (AMD EPYC).", "phonopy, phonon density of states from given force constants (12 atoms): 2 s on 4 vCPUs (AMD EPYC).", "phonopy, phonon dispersion from given force constants (12 atoms): 2 s on 4 vCPUs (AMD EPYC).", "Together these used 7.1 vCPU-hours."]}}